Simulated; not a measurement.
{"reaction": "AsH2(OH) → AsH + H2O", "what": "Reductive elimination of H–OH from hydroxyarsine, in the gas", "ligands": {"OH": "hydroxo"}, "about": "Each species is calculated as one uncharged molecule in vacuum, in its lowest form found, whatever its form in a real solid, liquid or vapour. Molecules are chosen to fill series, and some have never been made.", "series": ["Reductive elimination of H–OH from MH2(OH), in the gas", "Reductive elimination of H–X from AsH2X, in the gas"], "method": {"program": "The DFT code, in Gaussian basis sets, with all electrons and scalar relativity (X2C).", "structures": "Shapes, conformers and spins were searched with the learned potential OrbMol-v2. The lowest few of each spin were then relaxed in PBE0-D3(BJ), which also gave the harmonic vibrations. That used x2c-TZVPPall on C and H, and the energies' basis on other atoms.", "energies": "Single points on those structures, each with a search for lower electronic states, in x2c-TZVPPall (quadruple zeta from K on) with added diffuse functions, and with no counterpoise correction. Open shells are unrestricted, and so is a singlet where that lowers it. Each species has the spin that is lowest in ωB97M-V, which is the main method. ωB97M(2) is a double hybrid.", "CCSD(T)": "On restricted Hartree–Fock orbitals, in x2c-TZVPPall, plus MP2's change on going to x2c-QZVPPall with added diffuse functions. Hf to Hg instead have cc-pwCVTZ-PP and cc-pwCVQZ-PP, with core potentials. The valence is correlated, with any shells just under it, and the rest is frozen. It isn't extrapolated to a complete basis.", "thermal_terms": "An ideal gas at 1 bar, of rigid rotors with PBE0-D3(BJ)'s unscaled harmonic vibrations. The entropy of modes under about 100 cm⁻¹ is damped by Grimme's formula. Only one conformer counts, so entropies and free energies of floppy molecules are rough. All the methods share these terms, and the spin–orbit shift.", "charges_and_bond_orders": "Intrinsic charges and spin populations come from the DFT code's own form of intrinsic atomic orbitals, and bond orders are Wiberg–Mayer indices in similar orbitals.", "spin_orbit_coupling": "Only degenerate radicals' first-order lowering is counted, from their PBE0 orbitals, or for a free atom from the DFT code's built-in PBE atom."}, "check_against_measurements": "This reaction counts as unchecked, as the check had too few cases like it. On 16 measured enthalpies of reductive elimination (of H2, CH4, SiH4 or a halogen, mostly from groups 13 and 14), ωB97M-V is off by a mean of 11 kJ/mol (3.7%), and passes the marks that were set beforehand.", "check_of_the_search": "Of 139 random reactions that were searched again, with 2.5 times the effort and other random starts, 0 of 263 species and 2 of 32 saddles came out over 4 kJ/mol lower. The largest fall in a barrier was 41 kJ/mol (13%). The reaction enthalpies moved by a mean of 0.1 kJ/mol (0.04%). That leaves out 1 whose repeat hadn't ended.", "products_less_reactants": {"enthalpy_at_298_K_kJ_per_mol": {"ωB97M-V": 117.8, "PBE0-D3(BJ)": 118.7, "r²SCAN-D4": 120.7, "ωB97M(2)": 124.5, "CCSD(T)": 111.2}, "agreement": "The 5 values agree on its sign. They span 13 kJ/mol, or 11% of ωB97M-V's.", "its_parts_kJ_per_mol": {"ωB97M-V electronic energy": 118.1, "spin–orbit shift": -0.7, "PBE0-D3(BJ) zero-point energy": -6.9, "heating to 298 K": 7.3}, "PBE0-D3(BJ)_entropy_at_298_K_J_per_mol_K": 134, "ωB97M-V_Gibbs_energy_at_1_bar_kJ_per_mol": {"298 K": 78, "500 K": 51, "700 K": 24}, "D3(BJ)_dispersion's_part_of_PBE0's_value_kJ_per_mol": 3.4}, "barrier": {"path": "One step, in the reactant's spin, in which a hydrogen moves from the centre to the ligand, which leaves. No other mechanism was searched, and one may be faster. No saddle in the product's spin was searched, nor the crossing to it, so the real rate may be higher or lower by powers of ten.", "search": "It's the lowest found in 16 tries with the learned potential OrbMol-v2, refined in PBE0-D3(BJ). It was followed downhill to both sides in PBE0-D3(BJ) too.", "check_against_measurements": "This reaction counts as unchecked, as the check had too few cases like it. A check on 9 measured activation energies (of β-hydride elimination from alkyls of B, Al and Ga, and of the decay of SiH4, Si2H6 and GeH4) missed its marks, as only 5 gave a saddle in PBE0. With ωB97M-V added for such saddles, 9 of the same cases give one, and ωB97M-V is off by a mean of 10 kJ/mol (6.3%), and most on Si2H6, whose saddle lies under its products. Its changes between like molecules are 83% off, and too few are clear for a verdict.", "notes": ["The saddle is a singlet, and leads to products of that spin or to their complex. Reaching the triplet product needs a change of spin, and a saddle in that spin may lie lower."], "from_the_separate_reactants_to_the_saddle_without_tunnelling": {"enthalpy_at_298_K_kJ_per_mol": {"ωB97M-V": 217.9, "PBE0-D3(BJ)": 211.7, "r²SCAN-D4": 205.6, "ωB97M(2)": 219.5, "CCSD(T)": 214.7}, "agreement": "The 5 values agree on its sign. They span 14 kJ/mol, or 6% of ωB97M-V's.", "its_parts_kJ_per_mol": {"ωB97M-V electronic energy": 225.2, "spin–orbit shift": 0.0, "PBE0-D3(BJ) zero-point energy": -7.1, "heating to 298 K": -0.2}, "PBE0-D3(BJ)_entropy_at_298_K_J_per_mol_K": 6, "ωB97M-V_Gibbs_energy_at_1_bar_kJ_per_mol": {"298 K": 216, "500 K": 215, "700 K": 215}, "D3(BJ)_dispersion's_part_of_PBE0's_value_kJ_per_mol": 0.0}, "saddle_in_PBE0-D3(BJ)": {"imaginary_wavenumber_cm⁻¹": 1505, "breaking": [{"bond": "As–H", "length_Å": 1.66, "order": 0.6}, {"bond": "As–O", "length_Å": 2.054, "order": 0.76}], "forming": [{"bond": "O–H", "length_Å": 1.273, "order": 0.34}], "moving_hydrogen's_intrinsic_charge_e": 0.25, "centre's_intrinsic_charge_e": 0.06, "atoms_Å": "As 0.000 0.000 0.000; H 1.378 -0.882 0.280; H 0.660 1.259 0.536; O 1.794 -0.506 -0.861; H 1.593 -1.224 -1.472"}}, "rates": {"method": "Transition-state theory for this one path, with no tunnelling or recrossing. It's capped where the step or its reverse would outrun the collisions of hard spheres 5 Å across. No saddle in the product's spin was searched, nor the crossing to it, so the real rate may be higher or lower by powers of ten. It's the forward rate alone, in the high-pressure limit, so a small molecule at a reactor's pressure can be far slower, and a surface far faster. The rates aren't checked against measurements, and an error of 10 kJ/mol changes one 8-fold at 300 °C. The methods share their entropies, whose error can be tenfold too, and isn't in the spread.", "200 °C": {"log10_of_the_rate_per_s": {"ωB97M-V": -10.8, "PBE0-D3(BJ)": -10.1, "r²SCAN-D4": -9.4, "ωB97M(2)": -11.0, "CCSD(T)": -10.4}, "spread_across_methods_in_powers_of_ten": 1.5, "in_ωB97M-V": {"set_by": "the saddle", "ΔH_kJ_per_mol": 217, "log10_of_the_prefactor_of_exp(−ΔH/RT)_per_s": 13.2}}, "300 °C": {"log10_of_the_rate_per_s": {"ωB97M-V": -6.5, "PBE0-D3(BJ)": -5.9, "r²SCAN-D4": -5.4, "ωB97M(2)": -6.7, "CCSD(T)": -6.2}, "spread_across_methods_in_powers_of_ten": 1.3, "in_ωB97M-V": {"set_by": "the saddle", "ΔH_kJ_per_mol": 217, "log10_of_the_prefactor_of_exp(−ΔH/RT)_per_s": 13.3}}, "400 °C": {"log10_of_the_rate_per_s": {"ωB97M-V": -3.5, "PBE0-D3(BJ)": -3.0, "r²SCAN-D4": -2.6, "ωB97M(2)": -3.6, "CCSD(T)": -3.3}, "spread_across_methods_in_powers_of_ten": 1.1, "in_ωB97M-V": {"set_by": "the saddle", "ΔH_kJ_per_mol": 217, "log10_of_the_prefactor_of_exp(−ΔH/RT)_per_s": 13.3}}}, "species": [{"species": "AsH2(OH)", "name": "hydroxyarsine", "formula": "H3AsO", "spin": "singlet", "starts_relaxed": {"by the learned potential": 24, "by DFT, until clearly higher": 4}, "in_PBE0-D3(BJ)": {"bonds_to_the_centre": [{"ligand": "H", "count": 2, "distances_Å": {"As–H": 1.532}, "bond_order": 0.96, "relaxed_force_constant_N_per_m": 265, "ligand's_intrinsic_charge_e": -0.05}, {"ligand": "OH", "count": 1, "distances_Å": {"As–O": 1.796}, "bond_order": 0.85, "relaxed_force_constant_N_per_m": 347, "ligand's_intrinsic_charge_e": -0.41}], "angles_degrees": {"H–As–H": [90], "H–As–O": [99]}, "centre's_charge_e": {"intrinsic": 0.51, "Bader": 1.19}, "dipole_moment_D": 1.63, "highest_filled_level_eV": -7.93, "orbital_gap_eV": 7.05, "zero_point_energy_kJ_per_mol": 76.5, "entropy_at_298_K_J_per_mol_K": 263, "strongest_harmonic_infrared_bands_[cm⁻¹,km/mol]": [[318, 90], [661, 109], [2129, 145], [2137, 164], [3897, 69]], "atoms_Å": "As 0.000 0.000 0.000; H 1.164 -0.308 0.947; H 0.456 1.458 -0.107; O 0.722 -0.620 -1.522; H 1.626 -0.321 -1.636"}}, {"species": "AsH", "name": "arsenic monohydride", "formula": "HAs", "spin": "triplet", "⟨S²⟩_in_ωB97M-V": 2.004, "spins_tried": ["singlet", "triplet"], "starts_relaxed": {"by the learned potential": 18, "by DFT, until clearly higher": 2}, "in_PBE0-D3(BJ)": {"bonds_to_the_centre": [{"ligand": "H", "count": 1, "distances_Å": {"As–H": 1.528}, "bond_order": 1.0, "relaxed_force_constant_N_per_m": 274, "ligand's_intrinsic_charge_e": -0.01}], "centre's_charge_e": {"intrinsic": 0.01, "Bader": 0.28}, "centre's_intrinsic_spin_population": 2.05, "dipole_moment_D": 0.14, "highest_filled_level_eV": -6.99, "orbital_gap_eV": 4.14, "zero_point_energy_kJ_per_mol": 12.9, "entropy_at_298_K_J_per_mol_K": 208, "strongest_harmonic_infrared_bands_[cm⁻¹,km/mol]": [[2162, 119]], "atoms_Å": "As 0.000 0.000 0.000; H -1.428 -0.419 0.349"}}, {"species": "H2O", "name": "water", "formula": "H2O", "smiles": "O", "spin": "singlet"}], "run_times": ["search over shapes, conformers and spins, with the learned potential OrbMol-v2, 3 runs (2 to 5 atoms): 13 to 20 s each on 4 vCPUs (AMD EPYC).", "PBE0-D3(BJ) relaxations and vibrations, in the DFT code, 3 runs (2 to 5 atoms): 7 to 62 s each on 4 vCPUs (AMD EPYC).", "single points in four functionals, with PBE0's charges and bond orders, in the DFT code, 4 runs (2 to 5 atoms): 10 to 36 s each on 4 vCPUs (AMD EPYC).", "CCSD(T) in a triple-zeta basis, and MP2 in a quadruple-zeta one, in the DFT code, 4 runs (2 to 5 atoms): 3 to 16 s each on 4 vCPUs (AMD EPYC).", "search for the saddle point, with the learned potential OrbMol-v2 (5 atoms): 82 s on 4 vCPUs (AMD EPYC).", "PBE0-D3(BJ) saddle search and vibrations, in the DFT code (5 atoms): 82 s on 4 vCPUs (AMD EPYC)."]}